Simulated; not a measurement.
{"formula": "YInGeS4", "space_group": "P2_1", "property": "dielectric response", "method": {"name": "r²SCAN perturbation theory for the field, and r²SCAN+rVV10 finite displacements for the vibrations, at 0 K", "program": "dft", "known_error": "In our tests against measurements, in r²SCAN, electronic permittivities of main-group and closed-shell compounds were typically 4% too high (65 crystals), and static ones under 20 were 4% off (85, mostly measured at room temperature)."}, "notes": ["The indices and the reflectance, at normal incidence, hold well below the gap and above the vibrations, and the polarisability is by Clausius and Mossotti's relation. A single permittivity is a mean over directions, and the single index and the reflectance follow from the mean electronic permittivity. The principal indices are listed lowest first, and the birefringence is their spread.", "Tensors have x along a and y in the plane of a and b, and a Born tensor is that of the atom at its site's listed position, with a row for each direction of the field. An element's sites are numbered in the structure's order.", "The listed frequencies are harmonic, at Γ and transverse, with each degenerate set given once. Stability away from Γ wasn't calculated.", "The static permittivity is for a cell that keeps its shape, so it leaves out any part from a piezoelectric strain.", "The remaining notes are on the crystal's structure and ground state.", "The gap in r²SCAN+rVV10 is typically 20 to 30% too narrow, by our tests."], "structure": {"cell": {"a": 6.434, "b": 6.637, "c": 8.433, "beta": 108.14}, "sites": [["Y", "2a", 0.2287, 0, 0.0527], ["In", "2a", 0.2756, -0.03, 0.5702], ["Ge", "2a", 0.2192, 0.5314, 0.8194], ["S", "2a", 0.0109, 0.2612, 0.7916], ["S", "2a", 0.0276, 0.275, 0.224], ["S", "2a", 0.424, 0.5431, 0.6539], ["S", "2a", 0.4347, 0.5927, 0.0781]], "relaxed_in": "r²SCAN+rVV10", "starting_structure": "a calculated one from the Open Quantum Materials Database"}, "values": {"static_permittivity": 18.9, "electronic_permittivity": 6.56, "ionic_permittivity": 12.3, "refractive_index": 2.56, "principal_refractive_indices": [2.503, 2.516, 2.664], "birefringence": 0.161, "reflectance_below_the_gap": 0.192, "electronic_polarisability_Å3_per_formula_unit": 26.5, "static_permittivity_tensor": [[18.6, 0, -2.4], [0, 18.5, 0], [-2.4, 0, 19.5]], "electronic_permittivity_tensor": [[6.49, 0, -0.37], [0, 6.33, 0], [-0.37, 0, 6.87]], "born_charges_e": [{"site": "Y", "mean": 3.64, "tensor": [[4.32, -0.18, -0.53], [0.12, 3.5, 0.11], [-0.02, 0.03, 3.09]]}, {"site": "In", "mean": 2.27, "tensor": [[1.6, -0.03, -0.03], [-0.07, 2.32, -0.22], [-0.17, -0.33, 2.9]]}, {"site": "Ge", "mean": 2.64, "tensor": [[2.94, 0.35, 0.08], [0.2, 2.51, 0.17], [0.05, 0.21, 2.46]]}, {"site": "S1", "mean": -2.14, "tensor": [[-2.08, 0.07, 0.23], [0.08, -2.34, 0.34], [0.05, 0.4, -2.01]]}, {"site": "S2", "mean": -2.22, "tensor": [[-2.29, 0.25, 0.34], [0.13, -2.31, 0.25], [0.17, 0.12, -2.06]]}, {"site": "S3", "mean": -2.07, "tensor": [[-2.22, 0.08, -0.02], [0.29, -1.91, 0.49], [0.26, 0.52, -2.08]]}, {"site": "S4", "mean": -2.12, "tensor": [[-2.28, 0.35, -0.07], [0.37, -1.77, -0.28], [-0.34, -0.36, -2.3]]}], "infrared_active_frequencies_cm-1": [38, 38, 43, 46, 55, 71, 87, 89, 101, 105, 109, 116, 126, 134, 136, 148, 152, 164, 164, 177, 186, 197, 201, 209, 217, 235, 236, 247, 249, 258, 276, 361, 364, 380, 382, 386, 391, 409, 414], "permittivity_that_each_adds": [1.94, 0.0, 1.48, 0.24, 0.43, 3.15, 0.22, 0.02, 0.28, 0.5, 0.13, 0.1, 0.08, 0.07, 0.02, 0.0, 0.28, 0.1, 0.5, 0.02, 0.06, 0.46, 0.22, 0.07, 0.03, 0.15, 0.71, 0.02, 0.36, 0.0, 0.13, 0.0, 0.04, 0.13, 0.06, 0.09, 0.09, 0.02, 0.09], "other_optical_frequencies_cm-1": [], "highest_polar_longitudinal_frequency_cm-1": 425}, "ground_state": {"method": "r²SCAN+rVV10", "program": "dft", "energy_above_hull_meV_per_atom": 113, "magnetic_order": "none"}, "notes_on_the_results": {"notes": ["Of the 12.3 that the ions add to the mean permittivity, 3.15 comes from the vibration at 71 cm⁻¹ (kinetic energy 67% In and 21% S), 1.94 from that at 38 cm⁻¹ (74% In and 12% S) and 1.48 from that at 43 cm⁻¹ (76% In). The polar vibrations' mean frequency, weighted by what each adds and taken over inverse squares, is 61 cm⁻¹.", "The lowest optical vibration's kinetic energy is 74% In and 12% S, and the highest one's 68% S and 31% Ge."]}, "run_times": {"this_property": ["r²SCAN+rVV10 finite-difference Γ-point phonons with their ground state (14 atoms, 48 k-points): 7.2 min on 16 vCPUs (Intel Xeon).", "r²SCAN DFPT permittivity and Born charges with their ground state (14 atoms, 48 k-points, further k-points of its own for the field's response): 70 s on 16 vCPUs (Intel Xeon).", "Together these used 2.2 vCPU-hours."]}}